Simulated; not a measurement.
{"subject": "Diffusion of one In adatom at a close-packed step of Mo(110)", "series": ["Adatoms at a close-packed step of Mo(110), in which the adatom changes", "In adatoms at a close-packed step of metals' bcc (110) faces, in which the substrate's metal changes"], "substrate": "The cell has Mo₈₀ and one adatom, in 10.89 × 11.76 Å at 90°, and is 24.7 Å high. It was cut from the bcc crystal (a = 3.143 Å in r²SCAN+rVV10), with close-packed rows along x, and its lowest 40 atoms are held. The slab is the vicinal (5 4 1) face, whose straight steps have no kinks and lie only four or five rows apart. The clean slab was relaxed in each semilocal method, also from one random shake, which found nothing lower by over 0.02 eV. No other reconstruction was tried, whatever the real face does.", "method": {"r²SCAN+rVV10": "Plane-wave PAW in the DFT code, with a cutoff of 450 eV (the middle of a smooth one), 3 × 3 k-points centred on Γ, Gaussian smearing of 0.15 eV extrapolated to zero, and a dipole correction. Sites and saddles were run without spin, unless a test of each found a lower magnetic state. Each site and saddle is converged to 0.03 eV/Å on DFT's own forces, and each saddle's DFT curvature along its path is negative or nearly zero, unless a doubt says otherwise. Forces had an SCF tolerance of 1e-6 eV an atom, which is looser than the default. Each energy had the default, and the program's search for lower electronic states. In a magnetic slab that search keeps the order of the slab's moments.", "PBEsol": "Converged in the same way at its own lattice constant (-0.4%), with a cutoff of 420 eV. Its points began at r²SCAN+rVV10's, and it had no search of its own for other sites or paths.", "RPBE": "Converged in the same way at its own lattice constant (+1.0%), with a cutoff of 420 eV. Its points began at r²SCAN+rVV10's, and it had no search of its own for other sites or paths.", "search": "The learned potential PET-MAD-S v1.6.0 and then PET-OMAD-S v1.0.0, corrected to this case's 37 r²SCAN+rVV10 points, proposed the structures. From 25 unlike places it found 4 sites and traced 3 paths between sites, and 2 exchanges with one surface atom, of which DFT followed the lowest if it came within about 0.6 eV of the hops. Every energy here is DFT's, but which sites a saddle joins, and the stability of each point in other directions, rest on that corrected potential.", "left_out": "The energies have no zero-point or thermal part, and no spin–orbit coupling. The cell is neutral, and the surface has no defects but those named."}, "known_errors": ["Against 5 measured barriers along steps, r²SCAN+rVV10's median error is 35% (0.27 eV), and against 10 measured Ehrlich–Schwoebel barriers it is 0.15 eV (120% of their mean size), with 0.68 eV the worst. PBEsol's are 39% and 136%, and RPBE's 30% and 98%. Always guessing the median measured value would err by 18% and 0.05 eV (44%), so both miss our marks. It was noticed afterwards that one measured descent probably counts from a trap at the step's brink. Counted so, r²SCAN+rVV10's median error falls to 0.10 eV (85%), which still misses. Real steps have kinks, at which descent can be easier. On flat faces, mostly of metals, r²SCAN+rVV10's barriers have a median error of 26% against 87 measurements, which misses our mark of 20%.", "Against 26 measured adsorption energies of metal atoms, nearly all on metals, r²SCAN+rVV10's median error is 26% (0.53 eV; always guessing the measured median gives 15%), and it binds too strongly in 21. That misses our mark of 10%.", "A harder search from other starts, begun on another potential, was made for 7 random cases of this sort (1 slower one had not ended, and may do worse). It changed none of 27 barriers by over 0.03 eV, and 1 more had a value in only one of the searches. Rearranged structures are only met by chance, and it met one over 0.1 eV below the usual search's lowest in none of those cases.", "In 4 random cases at steps, one more layer with a finer k-mesh and more vacuum changed barriers by a mean of 0.02 eV (4% of their mean size) and at most 0.05 eV, and adsorption energies by a mean of 0.01 eV (1% or less of their mean size) and at most 0.01 eV. It changed one case's Ehrlich–Schwoebel barriers by more, from +0.09 to -0.06 eV by a hop, and from -0.07 to -0.16 by exchange. Wider terraces weren't tried. "], "meanings": "An adsorption energy is from the clean slab and the free atom, and is negative where the atom binds. The terrace's hop runs along the step, between the first and second rows behind the edge's own. A barrier for descending counts from the lowest site at the brink, or from the terrace's if the brink has none. An Ehrlich–Schwoebel barrier is the descent's saddle less that of the terrace's hop. In an exchange the adatom takes the place of an atom of the edge, and pushes it out to the step's foot. Exchange on the terrace and along the foot isn't covered, though on some (100) faces it is the terrace's easier move.", "doubts": ["Some of these results are doubtful; see the notes after them."], "energies_eV": {"barrier for hopping on the terrace": {"r²SCAN+rVV10": 0.279, "PBEsol": 0.258, "RPBE": 0.188}, "barrier for hopping along the step's foot": {"r²SCAN+rVV10": 0.304, "PBEsol": 0.291, "RPBE": 0.228}, "barrier for descending by a hop": {"r²SCAN+rVV10": 0.621, "PBEsol": 0.607, "RPBE": 0.456}, "Ehrlich–Schwoebel barrier, by a hop": {"r²SCAN+rVV10": 0.464, "PBEsol": 0.452, "RPBE": 0.355}, "barrier for descending by exchange": {"r²SCAN+rVV10": 1.162, "PBEsol": 1.139, "RPBE": 1.138}, "Ehrlich–Schwoebel barrier, by exchange": {"r²SCAN+rVV10": 1.005, "PBEsol": 0.984, "RPBE": 1.037}, "energy at the step's foot, from the terrace": {"r²SCAN+rVV10": -0.776, "PBEsol": -0.757, "RPBE": -0.588}, "adsorption energy at the step's foot": {"r²SCAN+rVV10": -4.091, "PBEsol": -4.071, "RPBE": -3.13}}, "agreement_between_methods": ["The barrier for hopping along the step's foot spans 0.076 eV among these 3 methods, or 28% of their mean size.", "The adsorption energy at the step's foot spans 0.961 eV among these 3 methods, or 26% of their mean size.", "Of descent by a hop and descent by exchange, descent by a hop is lower in r²SCAN+rVV10, PBEsol and RPBE.", "They agree on the sign of each energy that more than one of them gives."], "rates_per_second": {"about": "At 25, 100, 250 and 400 °C, for crossing one copy of that saddle from the site that its barrier counts from, by transition-state theory with no tunnelling or recrossing. Every method takes r²SCAN+rVV10's prefactors, which treat the adatom alone, on a held slab, as a quantum harmonic oscillator. The prefactors haven't been checked against measurements, and an error of 0.1 eV in a barrier changes a rate 49-fold at 25 °C and 5.6-fold at 400 °C.", "hopping on the terrace": {"prefactor": "1.9e12, 1.9e12, 1.9e12, 1.9e12 (from vibrations of 1.3, 2.3 and 3.6 THz at the site, and 1.8 and 3.3 THz across the saddle)", "r²SCAN+rVV10": "3.6e7, 3.2e8, 3.8e9, 1.5e10", "PBEsol": "8.1e7, 6.1e8, 6.1e9, 2.2e10", "RPBE": "1.2e9, 5.4e9, 2.9e10, 7.3e10", "fastest_over_slowest": "35, 17, 7.5, 4.8"}, "hopping along the step's foot": {"prefactor": "1.9e12, 1.9e12, 1.9e12, 1.9e12 (from vibrations of 1.8, 3.2 and 3.7 THz at the site, and 3.1 and 3.5 THz across the saddle)", "r²SCAN+rVV10": "1.4e7, 1.5e8, 2.2e9, 9.8e9", "PBEsol": "2.2e7, 2.2e8, 2.9e9, 1.2e10", "RPBE": "2.6e8, 1.6e9, 1.2e10, 3.6e10", "fastest_over_slowest": "19, 11, 5.4, 3.7"}, "descending by a hop": {"prefactor": "2.5e12, 2.5e12, 2.5e12, 2.5e12 (from vibrations of 1.2, 2.1 and 3.6 THz at the site, and 1.2 and 3.1 THz across the saddle)", "r²SCAN+rVV10": "8.0e1, 1.0e4, 2.6e6, 5.6e7", "PBEsol": "1.4e2, 1.6e4, 3.5e6, 7.1e7", "RPBE": "4.9e4, 1.7e6, 1.0e8, 9.6e8", "fastest_over_slowest": "6.2e2, 1.7e2, 39, 17"}, "descending by exchange": {"prefactor": "1.9e12, 1.9e12, 1.9e12, 1.9e12 (assumed to be that for hopping on the terrace, so these rates may be tenfold off or more)", "r²SCAN+rVV10": "4.3e-8, 3.8e-4, 1.2e1, 3.7e3", "PBEsol": "1.0e-7, 7.7e-4, 2.0e1, 5.5e3", "RPBE": "1.1e-7, 8.0e-4, 2.0e1, 5.6e3", "fastest_over_slowest": "2.5, 2.1, 1.7, 1.5"}}, "sites_and_saddles_in_r²SCAN+rVV10": {"terrace site": {"nearest_neighbours_A": "1 Mo at 2.78, 1 Mo at 2.79, 1 Mo at 3.13, 1 Mo at 3.14", "distance_beyond_the_edge's_row_A": -3.75, "height_over_the_edge's_row_A": 2.34, "most_displaced_atom_of_the_slab": "Mo, by 0.07 Å", "adatom's_Bader_charge_e": 0.01, "adatom's_Hirshfeld_moment_muB": 0.0, "cell's_moment_muB": 0.99, "change_in_the_work_function_eV": -0.08, "atoms_around_the_adatom_A": "In 0.00 0.00 0.00; Mo 0.92 0.88 -2.47; Mo -0.94 -1.70 -2.00; Mo 1.83 -1.64 -1.94; Mo -1.84 0.85 -2.40; Mo -0.03 -0.84 -4.30; Mo 0.01 -4.13 -1.58"}, "saddle on the terrace": {"energy_over_the_terrace_site_eV": 0.279, "nearest_neighbours_A": "1 Mo at 2.80, 1 Mo at 2.83", "distance_beyond_the_edge's_row_A": -3.77, "height_over_the_edge's_row_A": 2.49, "most_displaced_atom_of_the_slab": "Mo, by 0.09 Å", "adatom's_Bader_charge_e": 0.1, "adatom's_Hirshfeld_moment_muB": 0.0, "cell's_moment_muB": 1.01, "change_in_the_work_function_eV": -0.11, "adatom's_rough_share_of_the_motion_along_the_path": 0.98, "atoms_around_the_adatom_A": "In 0.00 0.00 0.00; Mo -0.48 0.86 -2.62; Mo 0.49 -1.78 -2.14; Mo 2.25 0.78 -2.57; Mo -2.24 -1.67 -2.11; Mo -3.17 0.81 -2.57; Mo 3.19 -1.71 -2.11"}, "site at the brink": {"energy_over_the_terrace_site_eV": 0.122, "nearest_neighbours_A": "1 Mo at 2.80, 1 Mo at 2.81, 1 Mo at 3.05, 1 Mo at 3.25", "distance_beyond_the_edge's_row_A": -1.25, "height_over_the_edge's_row_A": 2.34, "most_displaced_atom_of_the_slab": "Mo, by 0.06 Å", "adatom's_Bader_charge_e": 0.03, "adatom's_Hirshfeld_moment_muB": 0.0, "cell's_moment_muB": 1.03, "change_in_the_work_function_eV": -0.04, "atoms_around_the_adatom_A": "In 0.00 0.00 0.00; Mo -0.77 -1.73 -2.05; Mo 1.08 0.82 -2.46; Mo -1.67 0.82 -2.42; Mo 1.94 -1.64 -2.02; Mo -3.47 -1.67 -2.05; Mo 0.09 -0.92 -4.28; Mo 0.11 3.30 -2.92"}, "saddle of the descent by a hop": {"energy_over_the_terrace_site_eV": 0.743, "nearest_neighbours_A": "2 Mo at 2.86", "distance_beyond_the_edge's_row_A": 1.04, "height_over_the_edge's_row_A": 2.28, "most_displaced_atom_of_the_slab": "Mo, by 0.04 Å", "adatom's_Bader_charge_e": 0.14, "adatom's_Hirshfeld_moment_muB": 0.05, "cell's_moment_muB": 1.14, "change_in_the_work_function_eV": -0.09, "adatom's_rough_share_of_the_motion_along_the_path": 0.99, "atoms_around_the_adatom_A": "In 0.00 0.00 0.00; Mo -1.37 0.61 -2.44; Mo 1.39 0.60 -2.43; Mo 0.44 3.07 -2.83; Mo 0.43 -1.19 -4.13; Mo 4.06 0.58 -2.40; Mo -2.28 3.09 -2.82; Mo -4.08 0.59 -2.42"}, "saddle of the descent by exchange": {"energy_over_the_terrace_site_eV": 1.284, "nearest_neighbours_A": "1 Mo at 2.78, 1 Mo at 2.80, 1 Mo at 2.89, 1 Mo at 3.16", "distance_beyond_the_edge's_row_A": -0.8, "height_over_the_edge's_row_A": 1.82, "most_displaced_atom_of_the_slab": "Mo, by 1.21 Å, with its neighbours 1 Mo at 2.40, 1 Mo at 2.43, 1 Mo at 2.63, 1 In at 2.80, 1 Mo at 2.87 Å", "adatom's_Bader_charge_e": -0.12, "adatom's_Hirshfeld_moment_muB": 0.0, "cell's_moment_muB": 1.09, "change_in_the_work_function_eV": -0.01, "adatom's_rough_share_of_the_motion_along_the_path": 0.19, "atoms_around_the_adatom_A": "In 0.00 0.00 0.00; Mo -1.14 1.49 -2.05; Mo 0.23 -2.26 -1.63; Mo 1.62 1.34 -1.98; Mo 2.56 -1.05 -1.52; Mo -2.82 -1.09 -1.65; Mo 0.67 -0.42 -3.78"}, "site at the step's foot": {"energy_over_the_terrace_site_eV": -0.776, "nearest_neighbours_A": "1 Mo at 2.83, 1 Mo at 2.85, 1 Mo at 2.88, 1 Mo at 3.17, 2 Mo at 3.18", "distance_beyond_the_edge's_row_A": 2.69, "height_over_the_edge's_row_A": 0.25, "most_displaced_atom_of_the_slab": "Mo, by 0.10 Å", "adatom's_Bader_charge_e": -0.06, "adatom's_Hirshfeld_moment_muB": 0.0, "cell's_moment_muB": 1.05, "change_in_the_work_function_eV": 0.03, "atoms_around_the_adatom_A": "In 0.00 0.00 0.00; Mo 0.90 0.85 -2.55; Mo -0.95 -1.71 -2.07; Mo -0.97 2.61 -0.73; Mo -1.87 0.80 -2.43; Mo 1.76 2.54 -0.73; Mo 1.77 -1.68 -2.05"}, "saddle along the step's foot": {"energy_over_the_terrace_site_eV": -0.472, "nearest_neighbours_A": "1 Mo at 2.82, 1 Mo at 2.84, 1 Mo at 2.87", "distance_beyond_the_edge's_row_A": 2.77, "height_over_the_edge's_row_A": 0.38, "most_displaced_atom_of_the_slab": "Mo, by 0.08 Å", "adatom's_Bader_charge_e": 0.04, "adatom's_Hirshfeld_moment_muB": 0.0, "cell's_moment_muB": 1.08, "change_in_the_work_function_eV": 0.02, "adatom's_rough_share_of_the_motion_along_the_path": 0.98, "atoms_around_the_adatom_A": "In 0.00 0.00 0.00; Mo 0.44 -1.68 -2.22; Mo 0.43 2.67 -0.86; Mo -0.49 0.89 -2.68; Mo 2.23 0.87 -2.60; Mo -2.26 -1.63 -2.20; Mo -2.26 2.61 -0.88; Mo 3.13 2.64 -0.88; Mo 3.16 -1.63 -2.22"}}, "clean_surface": {"work_function_eV": {"r²SCAN+rVV10": 4.47, "PBEsol": 4.47, "RPBE": 4.2}, "largest_Hirshfeld_moment_of_an_atom_muB": {"r²SCAN+rVV10": 0.27, "PBEsol": 0.0, "RPBE": 0.0}}, "free_atom": {"moment_muB": {"r²SCAN+rVV10": 1.0, "PBEsol": 1.0, "RPBE": 1.0}}, "notes_on_the_results": {"doubts": ["The clean slab is magnetic in r²SCAN+rVV10 (up to 0.27 μB on an atom), but not in PBEsol and RPBE. That magnetism may be an error of the functional, which its values then carry."]}, "run_times": ["r²SCAN+rVV10 relaxation of a bulk metal in the DFT code (1 atoms): 9 s on 8 vCPUs (AMD EPYC).", "r²SCAN+rVV10 relaxation of a clean slab (80 atoms): 1,062 s on 16 vCPUs (AMD EPYC).", "search for sites and paths on the learned potential PET-MAD-S v1.6.0 (81 atoms): 209 s on 8 vCPUs (AMD EPYC).", "r²SCAN+rVV10 single points that steer the search in the DFT code, 4 runs (81 atoms): 223 to 476 s each on 16 vCPUs (AMD EPYC, Intel Xeon).", "search for sites and paths on the learned potential PET-OMAD-S v1.0.0, corrected to the DFT points so far, 3 runs (81 atoms): 190 to 212 s each on 8 vCPUs (Intel Xeon).", "r²SCAN+rVV10 points that settle a minimum, and its search for lower states, in the DFT code, 3 runs (81 atoms): 1,713 to 1,818 s each on 16 vCPUs (AMD EPYC, Intel Xeon).", "r²SCAN+rVV10 points that settle a saddle, and its search for lower states, in the DFT code, 4 runs (81 atoms): 1,635 to 3,085 s each on 16 vCPUs (AMD EPYC, Intel Xeon).", "r²SCAN+rVV10 single point of a clean slab, with the search for lower states, in the DFT code (80 atoms): 1,233 s on 16 vCPUs (AMD EPYC).", "r²SCAN+rVV10 states of a free atom in the DFT code (1 atoms): 169 s on 8 vCPUs (AMD EPYC).", "r²SCAN+rVV10 single points for the adatom's vibrations in the DFT code, 6 runs (81 atoms): 935 to 1,725 s each on 16 vCPUs (AMD EPYC, Intel Xeon).", "PBEsol relaxation of a bulk metal in the DFT code (1 atoms): 7 s on 8 vCPUs (AMD EPYC).", "PBEsol relaxation of a clean slab, 2 runs (80 atoms): 63 to 334 s each on 16 vCPUs (AMD EPYC).", "PBEsol single point of a clean slab, with the search for lower states, in the DFT code (80 atoms): 290 s on 16 vCPUs (AMD EPYC).", "PBEsol states of a free atom in the DFT code (1 atoms): 49 s on 8 vCPUs (AMD EPYC).", "PBEsol points that settle a minimum, and its search for lower states, in the DFT code, 3 runs (81 atoms): 396 to 1,090 s each on 16 vCPUs (AMD EPYC, Intel Xeon).", "PBEsol points that settle a saddle, and its search for lower states, in the DFT code, 4 runs (81 atoms): 406 to 477 s each on 16 vCPUs (AMD EPYC, Intel Xeon).", "RPBE relaxation of a bulk metal in the DFT code (1 atoms): 7 s on 8 vCPUs (AMD EPYC).", "RPBE relaxation of a clean slab, 2 runs (80 atoms): 54 to 359 s each on 16 vCPUs (AMD EPYC).", "RPBE single point of a clean slab, with the search for lower states, in the DFT code (80 atoms): 329 s on 16 vCPUs (AMD EPYC).", "RPBE states of a free atom in the DFT code (1 atoms): 86 s on 8 vCPUs (AMD EPYC).", "RPBE points that settle a minimum, and its search for lower states, in the DFT code, 3 runs (81 atoms): 441 to 606 s each on 16 vCPUs (AMD EPYC).", "RPBE points that settle a saddle, and its search for lower states, in the DFT code, 4 runs (81 atoms): 492 to 1,952 s each on 16 vCPUs (AMD EPYC, Intel Xeon)."]}